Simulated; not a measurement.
{"formula": "TlGdMnSe3", "space_group": "Cmcm", "property": "Mössbauer parameters", "of": {"nucleus": "155Gd"}, "method": {"name": "r²SCAN+rVV10", "program": "dft", "known_error": "In our tests its isomer shifts missed 17 measured ones by 0.02 mm/s on average, of a range of 0.7."}, "notes": ["The parameters are for atoms at rest. Velocities are for the γ ray of 86.5 keV. The coupling is eQVzz, for the ground level's tabulated quadrupole moment Q of +1270 mb (Stone, IAEA, INDC(NDS)-0833, 2021).", "The isomer shift is against a source in SmPd₃, from the density at the nucleus by a straight line that is fitted to the measured shifts of 17 sites. Thirteen of those sites are in closely related silicides, and none is in an oxide. In our tests on three metals, Vzz was 0.4 to 1.6 times the measured one.", "Spin–orbit coupling is left out, which can move the gradients at and beside Tl and Gd. In our tests it moved some heavy elements' by next to nothing, and Bi's in Bi₂Se₃ by over half.", "The gradients are those of the magnetic state, whose order, uneven filling of the orbitals or slight distortion can give a site a gradient or an asymmetry that the structure's symmetry forbids.", "The remaining notes are on the crystal's structure and ground state.", "Without a U, the gap in r²SCAN+rVV10 of a compound with moments on an open d shell can be several times too narrow.", "r²SCAN+rVV10 can choose the wrong magnetic order, or give one to a crystal that really has none."], "caution": "The crystal's structure or ground state is in some doubt; see the notes after the results.", "values": {"sites": {"Gd": {"isomer_shift_mm_per_s": 0.52, "quadrupole_coupling_mm_per_s": 3.06, "Vzz_1e21_V_per_m2": 6.95, "asymmetry": 0.37, "Vzz_axis": "at 81° to its shortest bond (to Se)"}}}, "structure": {"cell": {"a": 4.16, "b": 14.211, "c": 11.08}, "sites": [["Tl", "4c", 0, 0.2531, 0.25], ["Gd", "4a", 0, 0, 0], ["Mn", "4c", 0, 0.5421, 0.25], ["Se", "4c", 0, 0.9375, 0.25], ["Se", "8f", 0, 0.3666, 0.5594]], "relaxed_in": "r²SCAN+rVV10", "starting_structure": "a calculated one from the Open Quantum Materials Database"}, "ground_state": {"method": "r²SCAN+rVV10", "program": "dft", "energy_above_hull_meV_per_atom": 34, "magnetic_order": "antiferromagnetic"}, "notes_on_the_results": {"notes": ["No hyperfine field is given, since in our tests at Eu and Gd its contact part was 3 to 8 times the whole measured field.", "The remaining notes are on the crystal's structure and ground state.", "In its magnetic order, a distortion shifts atoms by up to 0.01 Å, which is averaged out in the structure that is given."]}, "run_times": {"this_property": ["r²SCAN+rVV10 single point with electric field gradients (24 atoms, 60 k-points, spin-polarised): 7.8 min on 16 vCPUs (Intel Xeon)."]}}